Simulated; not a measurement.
{"material": "amorphous Ge₄₀Te₆₀", "nominal_atomic_percent": {"Ge": 40.0, "Te": 60.0}, "how_its_cells_were_made": "A learned potential (a NEP) cooled 6 melts of about 100 atoms (starting temperature 1200 K) at 0.7 to 2.1 K/ps, under 0.3 GPa, and another, PET-MAD, annealed them. VASP, in r²SCAN+rVV10 without spin, then relaxed each glass's atoms and volume at 0 K. The melts were cooled under a load, which was chosen to bring six trial glasses near their measured densities. So fast a quench leaves more disorder than a real glass has, and the composition may really crystallise or unmix.", "cell": "Number 1 of 6. One cell's values scatter about the glass's.", "atoms_in_the_cell": {"Ge": 40, "Te": 60}, "structure": {"method": "A learned potential's quench, last relaxed in r²SCAN+rVV10 by our DFT code.", "cubic_cell_side_angstrom": 14.603, "positions_angstrom": {"Ge": [[10.76, 11.91, 0.84], [12.69, 7.32, 1.95], [8.65, 6.72, 9.88], [14.42, 6.48, 8.96], [1.92, 9.02, 11.75], [5.86, 6.38, 10.49], [13.32, 2.52, 5.32], [11.98, 9.4, 9.8], [4.13, 5.54, 7.3], [4.88, 5.17, 0.79], [8.85, 8.04, 3.74], [10.1, 0.22, 11.78], [12.6, 10.83, 3.75], [12.7, 9.46, 12.56], [3.53, 10.94, 5.36], [6.3, 1.91, 10.99], [6.09, 10.52, 11.24], [5.21, 8.58, 2.39], [2.72, 0.08, 5.06], [2.39, 3.58, 3.7], [5.11, 1.64, 2.39], [7.95, 9.7, 8.07], [13.5, 3.28, 11.19], [10.8, 1.12, 14.08], [1.31, 7.16, 4.57], [4.53, 13.54, 12.53], [11.74, 5.1, 12.0], [9.53, 2.88, 4.73], [8.1, 8.94, 13.59], [3.01, 3.78, 10.42], [13.64, 13.94, 12.7], [10.95, 14.2, 3.84], [3.38, 12.28, 1.74], [8.32, 3.98, 13.3], [5.46, 7.77, 6.2], [1.19, 12.69, 12.25], [10.76, 1.05, 8.18], [2.47, 13.6, 8.82], [0.71, 5.4, 14.14], [7.94, 13.59, 12.63]], "Te": [[10.02, 10.5, 3.58], [5.89, 10.32, 4.31], [9.34, 14.29, 1.13], [11.69, 6.62, 9.54], [8.86, 11.97, 7.06], [4.7, 3.06, 8.25], [5.18, 4.18, 12.08], [7.64, 4.53, 3.94], [11.95, 8.9, 6.75], [13.89, 6.73, 12.37], [8.18, 0.58, 4.83], [10.61, 3.7, 6.91], [13.27, 11.26, 6.24], [6.72, 11.46, 13.83], [5.41, 9.32, 8.47], [1.79, 4.72, 6.23], [12.53, 0.1, 6.3], [11.63, 12.25, 12.74], [14.13, 5.07, 1.85], [0.05, 12.39, 9.39], [2.33, 13.87, 14.57], [5.67, 8.08, 12.58], [14.36, 3.79, 8.78], [6.33, 0.93, 13.55], [2.78, 0.52, 11.07], [2.98, 6.64, 14.01], [5.53, 13.62, 2.51], [10.76, 6.24, 3.31], [3.17, 6.51, 9.64], [13.31, 0.9, 0.14], [8.44, 7.48, 6.8], [4.45, 12.76, 7.01], [6.54, 13.3, 10.36], [7.53, 3.71, 7.71], [0.66, 1.44, 3.59], [0.41, 10.39, 13.59], [3.43, 11.24, 11.1], [11.55, 2.24, 3.18], [11.37, 8.88, 0.22], [3.26, 2.91, 0.94], [1.03, 3.14, 12.81], [10.29, 12.78, 9.29], [10.73, 3.7, 14.51], [14.41, 9.08, 2.87], [1.53, 0.91, 7.31], [9.34, 6.4, 12.61], [4.54, 2.31, 4.84], [9.05, 9.39, 10.44], [0.33, 9.6, 9.52], [12.8, 0.77, 10.61], [4.26, 6.31, 3.33], [7.86, 0.9, 7.57], [13.69, 6.7, 6.27], [3.5, 9.81, 0.78], [7.32, 2.95, 1.69], [9.04, 2.64, 11.0], [7.4, 7.61, 1.26], [2.56, 8.78, 6.44], [1.7, 12.0, 3.8], [13.01, 12.91, 2.19]]}}, "density": {"method": "The volume that VASP's r²SCAN+rVV10 gave after the learned potential's quench.", "known_error": "It was about 4% under the measured density in 32 chalcogenide glasses and films.", "g_per_cm3": 5.63}, "thermal_conductivity": {"method": "Calculated by the harmonic theory of Allen and Feldman, in r²SCAN+rVV10 without spin, by our plane-wave PAW DFT code. That relaxed the cell's atoms again at its volume, to 0.003 eV/Å, and found its force constants by perturbation theory, at 300 eV and Γ. They were interpolated to 4×4×4 wavevectors. The long-ranged forces of the Born charges are left out in this cell, where the filled and empty levels at that k-point, which may be a defect's, lie within 0.5 eV, and the levels there are smeared by 0.05 eV. A mode's diffusivity sums its couplings to the others by the heat flux, and we gave that sum's delta function a Gaussian's standard deviation of 0.3 meV, which is four spacings of the lower half of the modes. The modes have Bose–Einstein statistics, and the structure is frozen at every temperature. Anharmonicity, the long free paths of sound waves, any electrons' heat and a film's interfaces are left out.", "known_error": "It usually reads low, and it failed its check on changes. For about 35 chalcogenide glasses and films at room temperature, it gave a median of about 0.75 of the measured value, and 0.6 to 1.15 for eight in ten. Most bulk selenides read about 0.7, as did Ge₂Sb₂Te₅, the best-measured film, while one laboratory's films and two Te-rich glasses mostly read high. It followed the changes among bulk Ge–Ga–Se glasses, but among like tellurides it did worse than assuming none. Other temperatures are unchecked, and many such glasses soften or crystallise below 600 K.", "at_300_k_w_per_m_k": 0.179, "along_x_y_and_z_at_300_k_w_per_m_k": [0.179, 0.192, 0.168], "by_temperature_w_per_m_k": {"100 K": 0.168, "150 K": 0.175, "200 K": 0.177, "250 K": 0.179, "300 K": 0.179, "400 K": 0.18, "500 K": 0.18, "600 K": 0.181}}, "notes_on_the_results": {"remarks": ["5 of the 6 melts showed Bragg peaks at first, and ended amorphous only when cooled again, faster."]}, "run_times": ["r²SCAN+rVV10 relaxation, perturbation theory and Allen–Feldman sums in our DFT code (100 atoms): 1,104 s on 16 vCPUs (AMD EPYC)."]}